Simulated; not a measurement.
{"formula": "Ag2NiMnO4", "space_group": "P2/m", "property": "band gap and magnetic moments under pressure", "method": {"name": "r²SCAN+U (U = 2.4 eV on Ni and 1.7 eV on Mn), from cells of slightly less and more volume with the shape and atoms relaxed, at 0 K", "program": "dft", "known_error": "In our tests of r²SCAN on nine mostly stiff crystals without moments, the gap's dE/d ln V was on average 1.0 eV from the measured one and its dE/dP 7 meV per GPa, though a soft crystal's error per GPa can be many times that, and those tests say nothing of a magnet's slopes."}, "notes": ["The remaining notes are on the crystal's structure and ground state.", "In our tests on oxides, the gap in r²SCAN with a U missed measured ones by 0.5 eV on average, and was about as often too wide as too narrow.", "r²SCAN+U can choose the wrong magnetic order, or give one to a crystal that really has none."], "caution": "Some of these results are doubtful; see the notes after them.", "values": {"gap_slope_with_pressure_meV_per_GPa": 0.3, "gap_slope_with_log_volume_eV": -0.05, "least_direct_gap_slope_with_log_volume_eV": -0.07, "log_moment_slope_with_log_volume": 0.52, "hydrostatic_bulk_modulus_GPa": 147}, "structure": {"cell": {"a": 5.189, "b": 2.948, "c": 6.424, "beta": 106.51}, "sites": [["Ag", "1a", 0, 0, 0], ["Ag", "1e", 0.5, 0.5, 0], ["Ni", "1f", 0, 0.5, 0.5], ["Mn", "1g", 0.5, 0, 0.5], ["O", "2m", 0.1325, 0, 0.3378], ["O", "2n", 0.4094, 0.5, 0.6615]], "relaxed_in": "r²SCAN+U (U = 2.4 eV on Ni and 1.7 eV on Mn)", "starting_structure": "a calculated one, made by putting other elements into a structure from the Materials Project or the Crystallography Open Database and relaxing it with the learned potential PET-OMat"}, "ground_state": {"method": "r²SCAN+U", "program": "dft", "energy_above_hull_meV_per_atom": 0, "band_gap_eV": 0.56, "magnetic_order": "antiferromagnetic"}, "notes_on_the_results": {"notes": ["With 2% less and more volume (steps of 0.02 in ln V), and the shape and atoms relaxed, in the same magnetic order, the pressure changes by +3.08 and −2.81 GPa, which is a bulk modulus of 147 GPa. Each 1% of volume changes a by 0.44%, b by 0.40% and c by 0.15%, and the angles too.", "The r²SCAN+U gap changes by +1 meV when squeezed and by −1 meV when stretched, so dE/d ln V is −0.05 eV and dE/dP is 0.3 meV per GPa.", "The least direct gap changes by +1 meV when squeezed and by −2 meV when stretched, so its dE/d ln V is −0.07 eV and its dE/dP is 0.5 meV per GPa.", "The integral of the spin density's size, which is 0.66 μB per atom, changes by −1.03% when squeezed and by +1.07% when stretched, so d ln m/d ln V is 0.52.", "A slope of under 1 eV in the volume is within the method's error, so even its sign is unsure.", "The remaining notes are on the crystal's structure and ground state.", "In rougher runs, whose k-points may differ, another magnetic order lies only 2.1 meV per Ni or Mn atom above the one that is given, and has a gap in r²SCAN+U that is about 0.4 eV narrower."]}, "run_times": {"this_property": ["r²SCAN+U relaxation in a fixed cell, 9 runs (16 atoms, 192 k-points, spin-polarised): from 26 s (2 steps) to 54 s (4 steps) on 16 vCPUs (AMD EPYC), summing to 5.5 min.", "r²SCAN+U single point with band energies, 3 runs (16 atoms, 192 k-points, bands at 51 k-points, spin-polarised): 18 to 23 s each on 16 vCPUs (AMD EPYC), summing to 63 s.", "Together these used 1.7 vCPU-hours."]}}